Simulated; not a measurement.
{"formula": "NaLaRu2O8", "space_group": "P1", "property": "band gap", "method": {"name": "HSE06, without phonons or spin–orbit coupling", "program": "dft", "known_error": "In our one test on a magnet of a 4d or 5d metal HSE06's gap was about 2 eV wider than the measured one, and in 44 magnetic insulators of 3d metals it missed by 0.7 eV on average."}, "notes": ["Whether the gap is direct is judged in the zone of the magnetic cell, which is twice as large as the crystal's primitive cell and folds its bands.", "An atomic sphere holds only a third to three quarters of a 4d or 5d ion's spin.", "The remaining notes are on the crystal's structure and ground state.", "r²SCAN can choose the wrong magnetic order, or give one to a crystal that really has none."], "caution": "The crystal's structure or ground state is in some doubt; see the notes after the results.", "values": {"band_gap_eV": 2.46, "gap_type": "direct", "least_direct_gap_eV": 2.46, "sizes_of_the_largest_moments_within_atomic_spheres_μB": {"Ru": 0.83, "O": 0.23}}, "structure": {"cell": {"a": 5.103, "b": 5.423, "c": 6.794, "alpha": 111.37, "beta": 110.34, "gamma": 94}, "sites": [["Na", "1a", 0, 0, 0], ["La", "1a", 0.2381, 0.7355, 0.4747], ["Ru", "1a", 0.4701, 0.483, 0.9494], ["Ru", "1a", 0.7572, 0.2695, 0.5321], ["O", "1a", 0.1699, 0.5852, 0.7816], ["O", "1a", 0.3115, 0.4495, 0.1408], ["O", "1a", 0.4026, 0.0518, 0.3477], ["O", "1a", 0.5244, 0.1514, 0.8354], ["O", "1a", 0.6243, 0.5465, 0.6893], ["O", "1a", 0.7875, 0.7268, 0.1459], ["O", "1a", 0.8645, 0.3185, 0.3286], ["O", "1a", 0.9181, 0.0335, 0.6304]], "relaxed_in": "r²SCAN", "starting_structure": "a calculated one from the Alexandria database"}, "ground_state": {"method": "r²SCAN", "program": "dft", "energy_above_hull_meV_per_atom": 42, "band_gap_eV": 1.14, "magnetic_order": "antiferromagnetic"}, "notes_on_the_results": {"notes": ["The remaining notes are on the crystal's structure and ground state.", "The crystal's relaxation began in space group I-4 with 12 atoms in the primitive cell, and didn't keep that symmetry.", "The ground state leaves out spin–orbit coupling, which is strong on Ru, and can change or remove the moments, and with them the order and any gap."]}, "run_times": {"this_property": ["HSE06 single point with band energies (24 atoms, 24 k-points, bands at 8 k-points, spin-polarised): 1.7 min on 16 vCPUs (Intel Xeon)."]}}